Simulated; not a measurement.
{"formula": "CsBr", "space_group": "Pm-3m", "property": "the gap and the moments in a hybrid functional", "method": {"name": "a hybrid functional, starting from the crystal as relaxed in r²SCAN+rVV10", "program": "dft", "settings": {"hybrid": "PBE0"}, "run_in": "PBE0", "as_run": ["The DFT code calculated the crystal as relaxed in r²SCAN+rVV10, with no atom moved, in PBE0, which has 25% exact exchange at every range, with the rest of exchange and correlation from PBE."], "in_general": "Bands and any moments are made self-consistent in the hybrid from the ground state's magnetic order, with atoms held and without spin–orbit coupling. The less a crystal screens, the more exact exchange it needs. In our tests against 125 nonmagnetic solids' measured gaps, HSE06 was mostly nearer where PBE0 gave under 5 eV, which averaged 0.5 too wide. PBE0 was nearer above. Beyond 6.5 eV both fell short. The DFT code gives the levels and the moments, and our own scripts find the band edges among them."}, "notes": ["The DFT code calculated the crystal as relaxed in r²SCAN+rVV10, with no atom moved, in PBE0, which has 25% exact exchange at every range, with the rest of exchange and correlation from PBE."], "values": {"band_gap_by_PBE0_in_eV": 6.48}, "structure": {"cell": {"a": 4.261}, "sites": [["Cs", "1a", 0, 0, 0], ["Br", "1b", 0.5, 0.5, 0.5]], "relaxed_in": "r²SCAN+rVV10", "starting_structure": "a measured one from the Crystallography Open Database"}, "notes_on_the_results": {"notes": ["Band gap (PBE0): 6.48 eV, direct, at Γ. r²SCAN+rVV10's own gap is 5.29 eV, and direct."]}, "run_times": {"this_calculation": ["PBE0 single point with band energies (2 atoms, 54 k-points, bands at 3 k-points): 5 s on 16 vCPUs (Intel Xeon)."]}}